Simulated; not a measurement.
{"title": "Ligand exchange on a hydrogen-ended face, on Si(100)-(2×1), with one H on each dimer atom: SiH₂(NHtBu)₂ binds at Si–H and loses NHtBu as tBuNH₂", "sort": "ligand exchange on a hydrogen-ended face", "process": "Steps of this sort occur in a precursor's half-cycle of atomic layer deposition. These molecules and this surface are one of many combinations that were calculated for comparison, and need not be a working process.", "equation": "Si–H* + SiH₂(NHtBu)₂ → Si–SiH₂(NHtBu)* + tBuNH₂", "notation": "A star marks what is bound to the surface. NHtBu is tert-butylamido.", "surface": "Si(100)-(2×1), with one H on each dimer atom", "molecules": ["SiH₂(NHtBu)₂, bis(tert-butylamino)silane (BTBAS)", "tBuNH₂, tert-butylamine"], "series": [{"series": "on several surfaces: SiH₂(NHtBu)₂ binds at X–H and loses NHtBu as tBuNH₂", "what_changes": "the surface", "here": "Si(100)-(2×1), with one H on each dimer atom"}, {"series": "on Si(100)-(2×1), with one H on each dimer atom: SiH₂L₂ binds at Si–H and loses L as HL", "what_changes": "the ligand L", "here": "NHtBu"}], "method": {"slab": "The slab was cut from the bulk crystal, with 7 atomic layers and an H-capped back. The lowest 2 layers and their H are held. The cell has r²SCAN+rVV10's own lattice constants. This is the flat monohydride, whereas a wafer that was last cleaned in HF is rougher and richer in H. For this record DFT relaxed all but the 32 held atoms of the slab's 80 (Si₅₆H₂₄), in a periodic cell of 10.87 by 10.87 Å at 90° (1.18 nm²) that is 30 Å high. Any DFT that went into making the slab beforehand, as for its lattice constants, was done in our DFT code, another plane-wave PAW code.", "dft": "Plane-wave PAW DFT in VASP 6.6.1, with a cutoff of 500 eV, a 2×2 mesh of k-points shifted from Γ by 0.5 and 0.5 of a step, Gaussian smearing of 0.01 eV and a dipole correction. Each gas is one molecule in a box, at the same cutoff. The PAW datasets are VASP's C_GW_new, H_GW, N_GW_new and Si, whose projectors are applied in real space on slabs. Structures were converged on r²SCAN+rVV10's own forces, to 0.03 eV/Å unless a doubt says otherwise, by our optimiser, in which a learned potential only chooses the next point. Each energy is then a single point from a fresh start, with its total moment held at a whole number. Where a closed shell on a slab had orbitals that polarise easily, or a narrow gap, a start with opposed moments was tried too, and a triplet if that won, if the gap was narrow or, in r²SCAN+rVV10, if one atom had filled and empty levels close together. A molecule with a small gap was tried at other total moments. Other methods began from r²SCAN+rVV10's moments, and on a slab kept an open shell's total. The lowest state is given, and that search can miss a lower one. The values in HSE06-D3(BJ), rev-vdW-DF2 and RPBE are such single points on r²SCAN+rVV10's structures, and not those methods' own minima or saddles. RPBE has no dispersion term, so can put a state that dispersion binds, as it does a large adsorbed molecule, far too high. Short launches in RPBE start each run, seed its spins, and print the charges of r²SCAN+rVV10's orbitals, which they then hold still. Their energies and forces, of which VASP can warn, aren't used.", "search": "Paths were searched with the potential PET-MAD (PET-MAD-S 1.6, learned from r²SCAN without spin), with D3(BJ) added. From 2 choices of reacting atoms it relaxed 224 poses with the bonds half made, tried to climb from 33 of them to saddles, and drove the bonds from 20 other starts, and found 15 paths, repeats included. A second learned potential made 153 further searches for saddles and relaxed 200 poses of the adsorbed gas. 2 of the lowest paths were then tried in DFT. The record gives one that runs downhill from the gas if there is one, and otherwise the lowest, preferring those without side reactions. Each saddle has a negative curvature in DFT, and was followed down on both sides. A lower path, or another reaction altogether, may exist. Any barrier between the gas and the path's start wasn't searched for in DFT.", "clusters": "A value “on a cluster” is the slab's in HSE06-D3(BJ), plus the named method's less HSE06-D3(BJ)'s on C8H32N2Si5, which is cut from each structure around the reacting atoms, with H on its 8 cut bonds. A gas is its own cluster. Those runs are PySCF's, all-electron and scalar-relativistic (X2C), with density fitting and no counterpoise correction. The functionals are in x2c-TZVPPall with added diffuse functions, and the VV10 and rVV10 terms are evaluated on densities that were converged without them. Whatever the cluster leaves out, such as most of a molecule's binding by dispersion, stays the hybrid's. As a test of the cut, the change from r²SCAN+rVV10 to HSE06-D3(BJ) in the reaction energy differs by 0.09 eV between cluster and slab, or 36% of that value. In six other cases, ωB97M-V's values on a cluster lay a mean 0.07 eV (6%) from its values on the whole slab in our DFT code, mostly binding more, and 0.19 eV (25%) for one adsorption."}, "known_errors": ["This sort of step hasn't been checked against measurements. Where 17 of our saddles' energies from the gas were set against experiments, mostly for small molecules on silicon and metals, r²SCAN+rVV10 was off by 0.38 eV on average (70% of their mean size), and too low in 16. On the same structures the error was 0.30 eV (55%) in rev-vdW-DF2, 0.28 eV (51%) in RPBE. These checks, and any counts of repeated searches, are from calculations in our DFT code, another code. On our DFT code's structures for 81 cases, VASP's barriers and energies differed from that code's by a mean 0.016 eV in r²SCAN+rVV10 (1.4% of their mean size), by 0.009 eV or less in HSE06-D3(BJ) and RPBE (under 1%), and by 0.031 eV in rev-vdW-DF2 (3%). In the 38 quickest of 64 cases that were repeated whole, r²SCAN+rVV10's values differed by a median 0.013 eV (1%). But three of those searches ended with another path or site, and had values up to fourfold, or 1.5 eV, apart.", "In 97 random steps of this kind, searched with one potential, a second search with twice the tries found a path more than 0.1 eV lower, or one with no barrier, in 16, where barriers averaged 0.9 eV. Three slower ones hadn't ended, and neither search can find a mechanism that wasn't among its routes.", "In our DFT code, a finer k-mesh moved barriers and reaction energies by under 0.01 eV on average (under 1%), and by 0.17 eV at most.", "Energies are electronic ones, extrapolated to no smearing, with no zero-point, thermal or entropy terms and no spin–orbit coupling. They hold for this slab and coverage, and the slab's size wasn't varied for this case."], "doubts": ["Some of these results are doubtful; see the notes after them."], "reacting_bonds": {"site_and_mechanism": "at a SiH bonded to three Si, with that group's own hydrogen", "bonds_to_form": ["H79–N88", "Si81–Si55"], "bonds_to_break": ["Si55–H79"], "bonds_free_to_break_or_stay": ["Si81–N88"]}, "outcome": "Two saddles were found on the path.", "values": [{"quantity": "barrier", "definition": "The energy of saddle 1 less that of the adsorbed complex. It's the path's largest rise from a minimum to a later saddle. The path itself starts 0.06 eV above the latter, and no barrier between those two was calculated.", "eV": null}, {"quantity": "saddle's energy from the gas", "definition": "The energy of saddle 1 less that of the reactants apart. It's negative where the saddle lies below the gas's level.", "eV": null}, {"quantity": "reverse barrier", "definition": "The energy of saddle 1 less that of intermediate 3. It's the largest such rise on the way back from the path's end. In RPBE, another of the path's saddles or minima gives a larger value, which is the one given.", "eV": null}, {"quantity": "largest rise", "definition": "Each method's own largest rise from one state to a later one, between the reactants and the products, among the states that it calculated. In r²SCAN+rVV10 it's from the adsorbed complex to saddle 1.", "eV": null}, {"quantity": "adsorption energy", "definition": "The energy of the adsorbed complex less that of the reactants apart. It's negative where the gas binds, before it reacts. Only places near the reacting sites were searched.", "eV": {"r²SCAN+rVV10": -0.56, "HSE06-D3(BJ)": -0.71, "rev-vdW-DF2": -0.6, "RPBE": 0.39, "ωB97M-V on a cluster": -0.68}, "agreement": "The slab's 3 methods with dispersion agree on the sign, and span 0.15 eV, or 27% of r²SCAN+rVV10's value. RPBE, without dispersion, has the opposite sign to r²SCAN+rVV10."}, {"quantity": "reaction energy", "definition": "The energy of the products apart less that of the reactants apart. It's negative where the step releases energy. The surface after was relaxed from this path's end, and may not be in its lowest form.", "eV": {"r²SCAN+rVV10": 0.24, "HSE06-D3(BJ)": 0.03, "rev-vdW-DF2": 0.15, "RPBE": 0.46, "ωB97M-V on a cluster": 0.27}, "agreement": "The slab's 3 methods with dispersion agree on the sign, and span 0.21 eV, or 88% of r²SCAN+rVV10's value. RPBE, without dispersion, has the same sign as r²SCAN+rVV10."}, {"quantity": "reaction energy to the lowest product found", "definition": "The same equation's energy, to the lowest product of a separate search over sites and conformers, which a learned potential proposed and DFT relaxed. No path to that product was calculated. This case's series take this value. Its route or site, before it relaxed: at a SiH bonded to three Si, with that group's own hydrogen. In it Si55 is bonded to Si81, Si47, Si42 and Si54; Si81 is bonded to H83, H82, N103 and Si55.", "eV": {"r²SCAN+rVV10": 0.16, "HSE06-D3(BJ)": -0.06, "rev-vdW-DF2": 0.07, "RPBE": 0.27}, "agreement": "The slab's 3 methods with dispersion disagree on the sign, and span 0.22 eV, or 138% of r²SCAN+rVV10's value. RPBE, without dispersion, has the same sign as r²SCAN+rVV10."}, {"quantity": "reaction energy before anything leaves", "definition": "The energy of the path's end less that of the reactants apart.", "eV": {"r²SCAN+rVV10": -0.07, "HSE06-D3(BJ)": -0.3, "rev-vdW-DF2": -0.15, "RPBE": 0.61, "ωB97M-V on a cluster": -0.06}, "agreement": "The slab's 3 methods with dispersion agree on the sign, and span 0.23 eV. RPBE, without dispersion, has the opposite sign to r²SCAN+rVV10."}, {"quantity": "desorption energy of what leaves", "definition": "The energy of the products apart less that of the path's end. It includes the surface's relaxation afterwards, and no barrier to it was searched for.", "eV": {"r²SCAN+rVV10": 0.31, "HSE06-D3(BJ)": 0.33, "rev-vdW-DF2": 0.31, "RPBE": -0.15, "ωB97M-V on a cluster": 0.33}, "agreement": "The slab's 3 methods with dispersion agree on the sign, and span 0.02 eV, or 6% of r²SCAN+rVV10's value. RPBE, without dispersion, has the opposite sign to r²SCAN+rVV10."}], "notes": ["Where two minima follow each other on the path, the saddle between them wasn't located. They can differ in conformation or in bonding.", "The first search's path had its top at +0.70 eV from the reactants apart in r²SCAN+rVV10, and a saddle at which none of the step's bonds was clearly changing. So the search was repeated from another seed. That gave a path whose saddles and end reach +0.56 eV, and whose last energy, with any further reactions, is +0.17 eV. It was less sound or not clearly better, so this record gives the first. The first's last energy is +0.24 eV.", "No rate is given, since the barrier or the vibrations that were calculated don't support one.", "HSE06-D3(BJ)'s exact exchange is on VASP's coarser grid (PRECFOCK = Fast). "], "states": {"about": "All of these are r²SCAN+rVV10's, unless a key names another method. An atom's number is its place in the cell, and a bonded neighbour is any atom within about 1.3 times the sum of the covalent radii, which at a saddle can be a mere contact. Energies count from the surface before the step, with any arriving gas far away. An imaginary wavenumber is from DFT's curvature along a direction that the optimiser's model gave, so its size is roughly a lower limit. Stiff vibrations are the harmonic ones above 1300 cm⁻¹, of the atoms around the reacting bonds alone. A slab's gap and edges are those of the whole thin slab at its k-points, surface states and underside included, so they aren't the material's own. Those points omit Γ, so they can overstate even the slab's gap, and serve only to compare states. Where a molecule has no bound empty level, its LUMO is a state of its box. The dipole is the whole cell's, and is positive where its positive end is on top. Bader's charges are left out where their basins were doubtful, and on a slab with covalent bonds between like atoms, where their signs can mislead. Hirshfeld's are on another scale, and are usually several times smaller. ", "in_order": [{"state": "the surface before the step", "is": "a minimum", "lengths_Å": {"Si55–H79": 1.49}, "stiff_vibrations_per_cm": [2152, 2159], "bonded_neighbours_Å": {"Si55": "H79 1.49, Si47 2.35, Si42 2.36, Si54 2.41", "H79": "Si55 1.49"}, "hirshfeld_charges_e": {"Si55": 0.07, "H79": -0.07}, "gap_eV": {"r²SCAN+rVV10": 1.69, "HSE06-D3(BJ)": 2.12}, "band_edges_from_the_vacuum_eV": {"r²SCAN+rVV10": {"highest_filled": -5.26, "lowest_empty": -3.56}, "HSE06-D3(BJ)": {"highest_filled": -5.5, "lowest_empty": -3.38}}, "dipole_e_Å": 0.04}, {"state": "the arriving gas", "is": "a molecule of SiC₈H₂₂N₂", "lengths_Å": {"Si81–N88": 1.71}, "stiff_vibrations_per_cm": [1340, 1383, 2179, 2208, 3523, 3541], "bonded_neighbours_Å": {"Si81": "H82 1.48, H83 1.49, N88 1.71, N103 1.72", "N88": "H98 1.01, C85 1.47, Si81 1.71"}, "hirshfeld_charges_e": {"Si81": 0.36, "N88": -0.24}, "homo_lumo_gap_eV": {"r²SCAN+rVV10": 5.12, "HSE06-D3(BJ)": 5.51}}, {"state": "the adsorbed complex", "is": "a minimum off the path, the lowest that was found with the gas whole, which may lie at another site", "energy_eV": -0.56, "lengths_Å": {"Si81–N88": 1.71, "H92–H76": 2.2, "H113–H76": 2.21}, "stiff_vibrations_per_cm": [1339, 1383, 2148, 2169, 2176, 2179, 3511, 3536], "bonded_neighbours_Å": {"H76": "Si52 1.49", "Si81": "H83 1.49, H82 1.49, N88 1.71, N103 1.72", "N88": "H98 1.01, C85 1.47, Si81 1.71", "H92": "C86 1.09", "H113": "N103 1.01"}, "hirshfeld_charges_e": {"H76": -0.06, "Si81": 0.36, "N88": -0.23, "H92": 0.03, "H113": 0.09}, "gap_eV": {"r²SCAN+rVV10": 1.69, "HSE06-D3(BJ)": 2.12}, "dipole_e_Å": 0.25}, {"state": "the path's start", "is": "a minimum", "energy_eV": -0.51, "lengths_Å": {"H79–N88": 2.95, "Si81–Si55": 4.16, "Si55–H79": 1.49, "Si81–N88": 1.71}}, {"state": "intermediate 1", "is": "a minimum", "energy_eV": -0.44, "lengths_Å": {"H79–N88": 2.97, "Si81–Si55": 4.58, "Si55–H79": 1.49, "Si81–N88": 1.71}}, {"state": "saddle 1", "is": "a saddle", "energy_eV": 0.7, "lengths_Å": {"H79–N88": 1.03, "Si81–Si55": 2.72, "Si55–H79": 2.71, "Si81–N88": 1.92}, "angles_deg": {"Si55–H79–N88": 112, "Si81–N88–H79": 101, "H79–Si55–Si81": 51, "N88–Si81–Si55": 86}, "stiff_vibrations_per_cm": [1342, 1594, 2112, 2128, 2196, 3327, 3387, 3505], "bonded_neighbours_Å": {"Si55": "Si42 2.37, Si47 2.37, Si54 2.41, Si81 2.72", "H79": "N88 1.03", "Si81": "H83 1.48, H82 1.49, N103 1.74, N88 1.92, Si55 2.72", "N88": "H98 1.03, H79 1.03, C85 1.53, Si81 1.92"}, "hirshfeld_charges_e": {"Si55": -0.07, "H79": 0.12, "Si81": 0.32, "N88": -0.09}, "gap_eV": {"r²SCAN+rVV10": 1.46, "HSE06-D3(BJ)": 1.89}, "dipole_e_Å": 0.9}, {"state": "intermediate 2", "is": "a minimum", "energy_eV": 0.19, "lengths_Å": {"H79–N88": 1.02, "Si81–Si55": 2.41, "Si55–H79": 3.62, "Si81–N88": 2.04}}, {"state": "saddle 2", "is": "a saddle", "energy_eV": 0.24, "lengths_Å": {"H79–N88": 1.02, "Si81–Si55": 2.42, "Si55–H79": 4.22, "Si81–N88": 2.34}, "angles_deg": {"Si55–H79–N88": 81, "Si81–N88–H79": 105, "H79–Si55–Si81": 39, "N88–Si81–Si55": 123}, "stiff_vibrations_per_cm": [1354, 1614, 2023, 2110, 2130, 3382, 3464, 3498], "bonded_neighbours_Å": {"Si55": "Si47 2.36, Si42 2.38, Si54 2.41, Si81 2.42", "H79": "N88 1.02", "Si81": "H83 1.49, H82 1.50, N103 1.73, N88 2.34, Si55 2.42", "N88": "H98 1.02, H79 1.02, C85 1.49, Si81 2.34"}, "hirshfeld_charges_e": {"Si55": -0.01, "H79": 0.1, "Si81": 0.26, "N88": -0.14}, "gap_eV": {"r²SCAN+rVV10": 1.67, "HSE06-D3(BJ)": 2.12}, "dipole_e_Å": 0.56}, {"state": "intermediate 3", "is": "a minimum", "energy_eV": -0.12, "lengths_Å": {"H79–N88": 1.02, "Si81–Si55": 2.37, "Si55–H79": 5.99, "Si81–N88": 3.4}, "stiff_vibrations_per_cm": [1337, 1633, 2139, 2151, 2233, 3425, 3507, 3526], "bonded_neighbours_Å": {"Si55": "Si47 2.36, Si81 2.37, Si42 2.38, Si54 2.41", "H79": "N88 1.02", "Si81": "H82 1.48, H83 1.49, N103 1.71, Si55 2.37", "N88": "H79 1.02, H98 1.02, C85 1.47"}, "hirshfeld_charges_e": {"Si55": 0.0, "H79": 0.1, "Si81": 0.26, "N88": -0.2}, "gap_eV": {"r²SCAN+rVV10": 1.69, "HSE06-D3(BJ)": 2.12}, "dipole_e_Å": 0.37}, {"state": "the path's end", "is": "a minimum", "energy_eV": -0.07, "lengths_Å": {"H79–N88": 1.02, "Si81–Si55": 2.37, "Si55–H79": 6.06, "Si81–N88": 3.72}, "stiff_vibrations_per_cm": [1337, 1627, 2137, 2206, 2235, 3427, 3510, 3510], "bonded_neighbours_Å": {"Si55": "Si47 2.37, Si81 2.37, Si42 2.37, Si54 2.41", "H79": "N88 1.02", "Si81": "H82 1.48, H83 1.48, N103 1.72, Si55 2.37", "N88": "H79 1.02, H98 1.02, C85 1.47"}, "hirshfeld_charges_e": {"Si55": 0.0, "H79": 0.1, "Si81": 0.26, "N88": -0.21}, "gap_eV": {"r²SCAN+rVV10": 1.7, "HSE06-D3(BJ)": 2.13}, "dipole_e_Å": 0.38}, {"state": "the surface after the step", "is": "a minimum", "lengths_Å": {"Si81–Si55": 2.37}, "stiff_vibrations_per_cm": [1335, 2140, 2173, 2212, 3518], "bonded_neighbours_Å": {"Si55": "Si47 2.37, Si81 2.37, Si42 2.37, Si54 2.41", "Si81": "H82 1.48, H83 1.49, N103 1.72, Si55 2.37"}, "hirshfeld_charges_e": {"Si55": 0.0, "Si81": 0.26}, "gap_eV": {"r²SCAN+rVV10": 1.7, "HSE06-D3(BJ)": 2.13}, "band_edges_from_the_vacuum_eV": {"r²SCAN+rVV10": {"highest_filled": -4.87, "lowest_empty": -3.17}, "HSE06-D3(BJ)": {"highest_filled": -5.15, "lowest_empty": -3.03}}, "dipole_e_Å": 0.3}, {"state": "the leaving gas", "is": "a molecule of C₄H₁₁N", "lengths_Å": {"H79–N88": 1.02}, "stiff_vibrations_per_cm": [1638, 3432, 3513], "bonded_neighbours_Å": {"H79": "N88 1.02", "N88": "H98 1.02, H79 1.02, C85 1.47"}, "hirshfeld_charges_e": {"H79": 0.1, "N88": -0.23}, "homo_lumo_gap_eV": {"r²SCAN+rVV10": 5.46, "HSE06-D3(BJ)": 5.94}}]}, "structures": {"about": "Positions in Å of the reacting groups and the atoms that hold them, with the vacuum along +z. The slab is periodic in its plane, so two bonded atoms may be printed a cell apart. The minima and saddles are r²SCAN+rVV10's.", "the path's start": "Si42 6.87 9.44 13.72; Si47 9.58 12.15 13.74; Si54 10.36 8.66 14.95; Si55 8.65 10.36 14.95; H79 8.25 10.73 16.34; Si81 10.44 11.10 18.63; H82 9.71 9.86 19.00; H83 11.00 10.96 17.25; C84 7.22 13.47 18.55; C85 8.45 13.08 19.36; C86 8.06 12.09 20.45; C87 9.08 14.33 19.99; N88 9.41 12.45 18.44; H89 6.47 13.97 19.18; H90 7.48 14.16 17.74; H91 6.76 12.59 18.10; H92 8.94 11.79 21.03; H93 7.35 12.55 21.13; H94 7.61 11.20 20.02; H95 8.36 14.84 20.64; H96 9.39 15.04 19.21; H97 9.95 14.06 20.58; H98 9.54 12.98 17.59; C99 14.10 11.09 19.68; C100 12.87 11.98 19.95; C101 12.83 13.11 18.93; C102 12.97 12.56 21.36; N103 11.65 11.17 19.85; H104 14.14 10.27 20.40; H105 14.04 10.67 18.67; H106 15.03 11.67 19.76; H107 12.79 12.71 17.91; H108 11.97 13.76 19.08; H109 13.74 13.72 19.00; H110 12.97 11.76 22.11; H111 12.11 13.21 21.56; H112 13.89 13.15 21.49; H113 11.65 10.40 20.49", "saddle 1": "Si42 6.92 9.45 13.72; Si47 9.55 12.11 13.74; Si54 10.32 8.70 14.93; Si55 8.61 10.40 15.09; H79 6.61 10.72 16.88; Si81 8.78 10.99 17.74; H82 8.81 9.51 17.90; H83 9.48 12.12 17.08; C84 4.52 11.13 18.19; C85 5.91 11.14 18.80; C86 6.21 9.81 19.47; C87 6.06 12.30 19.77; N88 6.89 11.34 17.65; H89 3.76 11.00 18.97; H90 4.30 12.06 17.65; H91 4.41 10.29 17.48; H92 7.18 9.81 19.96; H93 5.44 9.61 20.22; H94 6.18 8.99 18.74; H95 5.33 12.19 20.58; H96 5.86 13.26 19.27; H97 7.06 12.32 20.20; H98 6.74 12.28 17.26; C99 11.55 12.35 19.33; C100 10.10 12.53 19.81; C101 9.56 13.86 19.28; C102 10.08 12.56 21.34; N103 9.27 11.40 19.36; H104 11.96 11.41 19.71; H105 11.60 12.32 18.24; H106 12.19 13.17 19.68; H107 9.57 13.90 18.19; H108 8.53 14.02 19.62; H109 10.17 14.69 19.65; H110 10.46 11.62 21.75; H111 9.06 12.70 21.70; H112 10.70 13.37 21.72; H113 9.36 10.61 19.99", "saddle 2": "Si42 6.91 9.46 13.75; Si47 9.57 12.14 13.74; Si54 10.34 8.68 14.95; Si55 8.66 10.40 15.05; H79 5.08 9.76 17.20; Si81 7.71 10.73 17.24; H82 7.45 9.26 17.38; H83 7.22 12.12 16.97; C84 3.39 10.51 19.09; C85 4.91 10.63 19.07; C86 5.54 9.44 19.80; C87 5.35 11.94 19.70; N88 5.40 10.62 17.66; H89 3.02 10.51 20.12; H90 2.92 11.35 18.57; H91 3.05 9.59 18.61; H92 6.63 9.55 19.84; H93 5.15 9.39 20.82; H94 5.30 8.50 19.29; H95 5.00 12.00 20.73; H96 4.93 12.80 19.15; H97 6.44 12.02 19.68; H98 4.98 11.40 17.15; C99 10.98 11.73 18.80; C100 9.52 12.00 19.17; C101 9.07 13.34 18.59; C102 9.38 12.04 20.70; N103 8.68 10.91 18.66; H104 11.31 10.79 19.26; H105 11.09 11.64 17.72; H106 11.63 12.53 19.16; H107 9.16 13.35 17.50; H108 8.03 13.56 18.85; H109 9.70 14.14 18.99; H110 9.68 11.07 21.13; H111 8.35 12.24 20.99; H112 10.02 12.81 21.13; H113 8.99 10.02 19.02", "the path's end": "Si42 6.89 9.44 13.73; Si47 9.58 12.15 13.76; Si54 10.36 8.66 14.95; Si55 8.65 10.37 15.02; H79 3.64 10.10 18.42; Si81 7.66 10.67 17.15; H82 6.89 9.42 17.34; H83 6.76 11.84 16.99; C84 3.18 11.05 20.89; C85 4.49 10.93 20.10; C86 5.22 9.65 20.50; C87 5.37 12.14 20.37; N88 4.26 10.88 18.65; H89 3.36 11.09 21.97; H90 2.63 11.96 20.61; H91 2.53 10.19 20.69; H92 6.17 9.58 19.95; H93 5.42 9.64 21.57; H94 4.62 8.77 20.25; H95 5.60 12.23 21.44; H96 4.87 13.07 20.06; H97 6.31 12.05 19.82; H98 3.78 11.72 18.33; C99 10.96 11.40 18.34; C100 9.60 11.80 18.94; C101 9.14 13.14 18.40; C102 9.71 11.86 20.46; N103 8.59 10.79 18.60; H104 11.30 10.45 18.77; H105 10.87 11.27 17.26; H106 11.72 12.16 18.54; H107 9.02 13.12 17.31; H108 8.17 13.42 18.83; H109 9.87 13.92 18.63; H110 10.01 10.89 20.87; H111 8.75 12.14 20.90; H112 10.47 12.60 20.77; H113 8.80 9.89 19.02"}, "notes_on_the_results": {"doubts": ["Another proposed path, which might be lower, came to nothing in DFT. The path has a hump, at which no saddle was found.", "In saddle 1 the molecule comes within 2.8 Å of its periodic image, so the values are those of a crowded layer.", "At saddle 1 none of the step's own bonds is clearly forming or breaking: each is either well beyond a bond's length or little changed by the unstable mode, in which H83 moves most. So it's either a very loose saddle or that of another motion on the way, such as a group's turning. Values that rest on it are this path's, and a better path may lie lower."]}, "run_times": ["search for the step's paths with the learned potential PET-MAD and D3(BJ), 2 runs (113 atoms): 9,700 to 10,665 s each on 16 vCPUs (AMD EPYC).", "first guesses at the step's saddles with the learned potential PET-MAD and D3(BJ), 2 runs (113 atoms): 359 to 450 s each on 16 vCPUs (AMD EPYC).", "searches for saddles and their ends with a learned potential, and not DFT, 6 runs (113 atoms): 17 to 173 s each on one shared H100.", "relaxations with a learned potential, and not DFT, 3 runs (97 to 113 atoms): 13 to 49 s each on one shared H100.", "checks of the proposed structures with the learned potential PET-MAD and D3(BJ), 3 runs (113 atoms): 82 to 432 s each on 8 vCPUs (AMD EPYC).", "search for the lowest product with the learned potential PET-MAD and D3(BJ) (113 atoms): 493 s on 16 vCPUs (AMD EPYC).", "single points of a molecule or a capped cluster in HSE06-D3(BJ), ωB97M-V, r²SCAN+rVV10, in a triple-zeta basis, in PySCF, 3 runs (14 to 31 atoms): 55 to 400 s each on 8 vCPUs (AMD EPYC, Intel Xeon).", "single points of a molecule or a capped cluster in HSE06-D3(BJ), ωB97M-V, r²SCAN+rVV10, in a triple-zeta basis, in PySCF, 6 runs (33 to 47 atoms): 200 to 586 s each on 16 vCPUs (AMD EPYC, Intel Xeon)."]}